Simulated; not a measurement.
{"formula": "WOF3", "space_group": "C2/m", "property": "altermagnetism and spin splitting", "method": {"name": "r²SCAN+U+rVV10 (U = 3 eV on W)", "program": "dft", "known_error": "Its classing of a given order agreed with a second analysis for all 137 antiferromagnets in our tests, so it is as sure as the calculated order and structure."}, "notes": ["In the calculated order, spins are parallel out to 3.68 Å, and opposed in all of the W–W pairs at 3.71 Å and in half at 4.12 Å. The real crystal's pattern can be another.", "The values leave out spin–orbit coupling.", "The remaining notes are on the crystal's structure and ground state.", "The magnetic orders were compared without spin–orbit coupling, which is strong on W, and can change which is lowest.", "r²SCAN+U+rVV10 can choose the wrong magnetic order, or give one to a crystal that really has none.", "A U can give moments to a compound with one d electron that really has none, as it does the metal SrVO₃, and VO₂, whose ions really pair."], "caution": "The crystal's structure or ground state is in some doubt; see the notes after the results.", "structure": {"cell": {"a": 5.527, "b": 8.126, "c": 5.509, "beta": 90.17}, "sites": [["W", "4i", 0.2228, 0, 0.2491], ["O", "2a", 0, 0, 0], ["O", "2c", 0, 0, 0.5], ["F", "2b", 0, 0.5, 0], ["F", "2d", 0, 0.5, 0.5], ["F", "8j", 0.2185, 0.2732, 0.756]], "relaxed_in": "r²SCAN+U+rVV10 (U = 3 eV on W)", "starting_structure": "a guess, made by putting other elements into another crystal's structure, and relaxing or resizing it with learned potentials"}, "values": {"is_altermagnet": false, "largest_spin_moment_within_a_sphere_μB": 0.42}, "ground_state": {"method": "r²SCAN+U+rVV10", "program": "dft", "energy_above_hull_meV_per_atom": 0, "magnetic_order": "antiferromagnetic"}, "notes_on_the_results": {"notes": ["It isn't an altermagnet, since a translation takes one spin's atoms to the other's, which makes the two spins' bands the same at every k-point. None of the orders that were searched is one.", "The remaining notes are on the crystal's structure and ground state.", "The crystal's structure is within 0.1 Å of space group Cmcm.", "The crystal's relaxation began in space group Cmcm with 10 atoms in the primitive cell, and didn't keep that symmetry.", "The gap in r²SCAN+U+rVV10 may be too narrow, but a U on Mo or W can also open a gap in a crystal that is really a metal."]}}